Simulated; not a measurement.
{"series": "on β-Si₃N₄(0001) with 6.0 NH₂ and 6.0 NH per nm²: M(OMe)₄ binds at N–H and loses OMe as MeOH", "what_changes": "the central atom M", "about": "These values are gathered from the members' own records, and the series may have further members that aren't given here. A pair of members is compared in the methods that have both. The methods disagree on it if two put it in opposite orders, each by more than any stated margin, and it's otherwise too close to tell if one is within that margin. Signs are counted likewise. A percentage is null where the mean size is within the margin. Agreement between methods doesn't show that they're right.", "quantities": [{"quantity": "the barrier from the lowest earlier minimum on the surface to the saddle, in eV", "methods_and_checks": ["Plane-wave PAW DFT on slabs in VASP 6.6.1, with no zero-point terms. A learned potential proposed the structures, r²SCAN+rVV10 converged them, and any other method is a single point on those. This sort of step missed our check against measurements. Against 4 measured apparent activation energies, of silanes with silica's OH and of water with Al–CH₃, with zero-point terms added, r²SCAN+rVV10 was off by 0.27 eV on average (31% of their mean size), and too low in 2. On the same structures the error was 0.26 eV (30%) in HSE06-D3(BJ), 0.28 eV (33%) in rev-vdW-DF2, 0.48 eV (56%) in RPBE. Of 5 differences over 0.3 eV between those cases, r²SCAN+rVV10 had the right sign in 3, and was off by 0.45 eV (55%) on average. One reference was measured in supercritical CO₂, and one is our slope through two measured rates. No barrier of a metal precursor, or on a nitride, was checked. As a rough test of energies, one molecule's ligand exchanges in r²SCAN+rVV10 released this share of a whole cycle's measured heat, which includes the film's condensation: 72% for Al₂O₃. These checks, and any counts of repeated searches, are from calculations in our DFT code, another code. On our DFT code's structures for 81 cases, VASP's barriers and energies differed from that code's by a mean 0.016 eV in r²SCAN+rVV10 (1.4% of their mean size), by 0.009 eV or less in HSE06-D3(BJ) and RPBE (under 1%), and by 0.031 eV in rev-vdW-DF2 (3%). In the 38 quickest of 64 cases that were repeated whole, r²SCAN+rVV10's values differed by a median 0.013 eV (1%). But three of those searches ended with another path or site, and had values up to fourfold, or 1.5 eV, apart. RPBE has no dispersion term, so can put a state that dispersion binds, as it does a large adsorbed molecule, far too high. The methods' agreement is therefore also counted without it. A value “on a cluster” is a hybrid's on the slab, corrected to the named method on a cluster that is cut from it, and so isn't independent of that hybrid's."], "members": [{"member": "Ge", "r²SCAN+rVV10": 0.61, "HSE06-D3(BJ)": 0.6, "rev-vdW-DF2": 0.53, "RPBE": 0.73, "ωB97M-V on a cluster": 0.74}, {"member": "Si", "note": "Its own record lists a doubt.", "r²SCAN+rVV10": 1.09, "CCSD(T) on a cluster": 1.27, "HSE06-D3(BJ)": 1.13, "rev-vdW-DF2": 1.03, "RPBE": 1.65, "ωB97M-V on a cluster": 1.21}, {"member": "Sn (monomer)", "r²SCAN+rVV10": 0.68, "HSE06-D3(BJ)": 0.66, "rev-vdW-DF2": 0.59, "RPBE": 0.58, "ωB97M-V on a cluster": 0.76}, {"member": "Ti (monomer)", "r²SCAN+rVV10": 0.71, "HSE06-D3(BJ)": 0.66, "rev-vdW-DF2": 0.65, "RPBE": 0.61, "ωB97M-V on a cluster": 0.77}, {"member": "Zr (monomer)", "note": "Its own record lists a doubt. Its largest rise ends at a product far above its lowest.", "r²SCAN+rVV10": 0.73, "HSE06-D3(BJ)": 0.77, "rev-vdW-DF2": 0.72, "RPBE": 1.06, "ωB97M-V on a cluster": 0.85}], "agreement": {"margin": 0.03, "all methods but RPBE and ωB97M-V on a cluster and CCSD(T) on a cluster": {"on_each_member's_sign": {"agree": 5, "disagree": 0}, "on_each_pair's_order": {"agree": 8, "disagree": 0, "too_close_to_tell": 2}}, "all methods": {"on_each_member's_sign": {"agree": 5, "disagree": 0}, "on_each_pair's_order": {"agree": 6, "disagree": 2, "too_close_to_tell": 2}}, "HSE06-D3(BJ) against r²SCAN+rVV10": {"on_each_member's_sign": {"agree": 5, "disagree": 0}, "on_each_pair's_order": {"agree": 8, "disagree": 0, "too_close_to_tell": 2}, "mean_difference": 0.0, "mean_absolute_difference_as_percent_of_the_mean_size": 4.2, "mean_absolute_difference_in_changes_between_members_as_percent_of_their_mean_size": 23.8}, "rev-vdW-DF2 against r²SCAN+rVV10": {"on_each_member's_sign": {"agree": 5, "disagree": 0}, "on_each_pair's_order": {"agree": 8, "disagree": 0, "too_close_to_tell": 2}, "mean_difference": -0.06, "mean_absolute_difference_as_percent_of_the_mean_size": 7.9, "mean_absolute_difference_in_changes_between_members_as_percent_of_their_mean_size": 17.8}, "RPBE against r²SCAN+rVV10": {"on_each_member's_sign": {"agree": 5, "disagree": 0}, "on_each_pair's_order": {"agree": 6, "disagree": 2, "too_close_to_tell": 2}, "mean_difference": 0.162, "mean_absolute_difference_as_percent_of_the_mean_size": 31.7, "mean_absolute_difference_in_changes_between_members_as_percent_of_their_mean_size": 173.3}, "ωB97M-V on a cluster against r²SCAN+rVV10": {"on_each_member's_sign": {"agree": 5, "disagree": 0}, "on_each_pair's_order": {"agree": 6, "disagree": 0, "too_close_to_tell": 4}, "mean_difference": 0.102, "mean_absolute_difference_as_percent_of_the_mean_size": 13.4, "mean_absolute_difference_in_changes_between_members_as_percent_of_their_mean_size": 17.8}}}, {"quantity": "the largest rise on the whole way from the reactants to the products, any desorption included, in eV", "methods_and_checks": ["Plane-wave PAW DFT on slabs in VASP 6.6.1, with no zero-point terms. A learned potential proposed the structures, r²SCAN+rVV10 converged them, and any other method is a single point on those. This sort of step missed our check against measurements. Against 4 measured apparent activation energies, of silanes with silica's OH and of water with Al–CH₃, with zero-point terms added, r²SCAN+rVV10 was off by 0.27 eV on average (31% of their mean size), and too low in 2. On the same structures the error was 0.26 eV (30%) in HSE06-D3(BJ), 0.28 eV (33%) in rev-vdW-DF2, 0.48 eV (56%) in RPBE. Of 5 differences over 0.3 eV between those cases, r²SCAN+rVV10 had the right sign in 3, and was off by 0.45 eV (55%) on average. One reference was measured in supercritical CO₂, and one is our slope through two measured rates. No barrier of a metal precursor, or on a nitride, was checked. As a rough test of energies, one molecule's ligand exchanges in r²SCAN+rVV10 released this share of a whole cycle's measured heat, which includes the film's condensation: 72% for Al₂O₃. These checks, and any counts of repeated searches, are from calculations in our DFT code, another code. On our DFT code's structures for 81 cases, VASP's barriers and energies differed from that code's by a mean 0.016 eV in r²SCAN+rVV10 (1.4% of their mean size), by 0.009 eV or less in HSE06-D3(BJ) and RPBE (under 1%), and by 0.031 eV in rev-vdW-DF2 (3%). In the 38 quickest of 64 cases that were repeated whole, r²SCAN+rVV10's values differed by a median 0.013 eV (1%). But three of those searches ended with another path or site, and had values up to fourfold, or 1.5 eV, apart. RPBE has no dispersion term, so can put a state that dispersion binds, as it does a large adsorbed molecule, far too high. The methods' agreement is therefore also counted without it. A value “on a cluster” is a hybrid's on the slab, corrected to the named method on a cluster that is cut from it, and so isn't independent of that hybrid's."], "members": [{"member": "Ge", "r²SCAN+rVV10": 0.61, "HSE06-D3(BJ)": 0.6, "rev-vdW-DF2": 0.53, "RPBE": 1.4, "ωB97M-V on a cluster": 0.74}, {"member": "Si", "note": "Its own record lists a doubt.", "r²SCAN+rVV10": 1.09, "CCSD(T) on a cluster": 1.27, "HSE06-D3(BJ)": 1.13, "rev-vdW-DF2": 1.03, "RPBE": 1.9, "ωB97M-V on a cluster": 1.21}, {"member": "Sn (monomer)", "r²SCAN+rVV10": 1.12, "HSE06-D3(BJ)": 0.88, "rev-vdW-DF2": 0.92, "RPBE": 0.66, "ωB97M-V on a cluster": 0.94}, {"member": "Ti (monomer)", "r²SCAN+rVV10": 1.07, "HSE06-D3(BJ)": 0.81, "rev-vdW-DF2": 0.9, "RPBE": 1.35, "ωB97M-V on a cluster": 0.88}, {"member": "Zr (monomer)", "note": "Its own record lists a doubt. Its largest rise ends at a product far above its lowest.", "r²SCAN+rVV10": 1.42, "HSE06-D3(BJ)": 1.29, "rev-vdW-DF2": 1.3, "RPBE": 1.22, "ωB97M-V on a cluster": 1.35}], "agreement": {"margin": 0.03, "all methods but RPBE and ωB97M-V on a cluster and CCSD(T) on a cluster": {"on_each_member's_sign": {"agree": 5, "disagree": 0}, "on_each_pair's_order": {"agree": 7, "disagree": 0, "too_close_to_tell": 3}}, "all methods": {"on_each_member's_sign": {"agree": 5, "disagree": 0}, "on_each_pair's_order": {"agree": 2, "disagree": 6, "too_close_to_tell": 2}}, "HSE06-D3(BJ) against r²SCAN+rVV10": {"on_each_member's_sign": {"agree": 5, "disagree": 0}, "on_each_pair's_order": {"agree": 8, "disagree": 0, "too_close_to_tell": 2}, "mean_difference": -0.12, "mean_absolute_difference_as_percent_of_the_mean_size": 12.8, "mean_absolute_difference_in_changes_between_members_as_percent_of_their_mean_size": 49.7}, "rev-vdW-DF2 against r²SCAN+rVV10": {"on_each_member's_sign": {"agree": 5, "disagree": 0}, "on_each_pair's_order": {"agree": 7, "disagree": 0, "too_close_to_tell": 3}, "mean_difference": -0.126, "mean_absolute_difference_as_percent_of_the_mean_size": 11.9, "mean_absolute_difference_in_changes_between_members_as_percent_of_their_mean_size": 22.2}, "RPBE against r²SCAN+rVV10": {"on_each_member's_sign": {"agree": 5, "disagree": 0}, "on_each_pair's_order": {"agree": 2, "disagree": 6, "too_close_to_tell": 2}, "mean_difference": 0.244, "mean_absolute_difference_as_percent_of_the_mean_size": 47.8, "mean_absolute_difference_in_changes_between_members_as_percent_of_their_mean_size": 211.4}, "ωB97M-V on a cluster against r²SCAN+rVV10": {"on_each_member's_sign": {"agree": 5, "disagree": 0}, "on_each_pair's_order": {"agree": 8, "disagree": 0, "too_close_to_tell": 2}, "mean_difference": -0.038, "mean_absolute_difference_as_percent_of_the_mean_size": 13.0, "mean_absolute_difference_in_changes_between_members_as_percent_of_their_mean_size": 56.3}}}, {"quantity": "the saddle's energy from the gas, in eV", "methods_and_checks": ["Plane-wave PAW DFT on slabs in VASP 6.6.1, with no zero-point terms. A learned potential proposed the structures, r²SCAN+rVV10 converged them, and any other method is a single point on those. This sort of step missed our check against measurements. Against 4 measured apparent activation energies, of silanes with silica's OH and of water with Al–CH₃, with zero-point terms added, r²SCAN+rVV10 was off by 0.27 eV on average (31% of their mean size), and too low in 2. On the same structures the error was 0.26 eV (30%) in HSE06-D3(BJ), 0.28 eV (33%) in rev-vdW-DF2, 0.48 eV (56%) in RPBE. Of 5 differences over 0.3 eV between those cases, r²SCAN+rVV10 had the right sign in 3, and was off by 0.45 eV (55%) on average. One reference was measured in supercritical CO₂, and one is our slope through two measured rates. No barrier of a metal precursor, or on a nitride, was checked. As a rough test of energies, one molecule's ligand exchanges in r²SCAN+rVV10 released this share of a whole cycle's measured heat, which includes the film's condensation: 72% for Al₂O₃. These checks, and any counts of repeated searches, are from calculations in our DFT code, another code. On our DFT code's structures for 81 cases, VASP's barriers and energies differed from that code's by a mean 0.016 eV in r²SCAN+rVV10 (1.4% of their mean size), by 0.009 eV or less in HSE06-D3(BJ) and RPBE (under 1%), and by 0.031 eV in rev-vdW-DF2 (3%). In the 38 quickest of 64 cases that were repeated whole, r²SCAN+rVV10's values differed by a median 0.013 eV (1%). But three of those searches ended with another path or site, and had values up to fourfold, or 1.5 eV, apart. RPBE has no dispersion term, so can put a state that dispersion binds, as it does a large adsorbed molecule, far too high. The methods' agreement is therefore also counted without it. A value “on a cluster” is a hybrid's on the slab, corrected to the named method on a cluster that is cut from it, and so isn't independent of that hybrid's."], "members": [{"member": "Ge", "r²SCAN+rVV10": -0.28, "HSE06-D3(BJ)": -0.18, "rev-vdW-DF2": -0.17, "RPBE": 1.4, "ωB97M-V on a cluster": -0.08}, {"member": "Si", "note": "Its own record lists a doubt.", "r²SCAN+rVV10": 0.39, "CCSD(T) on a cluster": 0.56, "HSE06-D3(BJ)": 0.41, "rev-vdW-DF2": 0.41, "RPBE": 1.9, "ωB97M-V on a cluster": 0.51}, {"member": "Sn (monomer)", "r²SCAN+rVV10": -1.02, "HSE06-D3(BJ)": -0.96, "rev-vdW-DF2": -0.84, "RPBE": 0.66, "ωB97M-V on a cluster": -0.9}, {"member": "Ti (monomer)", "r²SCAN+rVV10": -0.27, "HSE06-D3(BJ)": -0.27, "rev-vdW-DF2": -0.09, "RPBE": 1.35, "ωB97M-V on a cluster": -0.2}, {"member": "Zr (monomer)", "note": "Its own record lists a doubt. Its largest rise ends at a product far above its lowest.", "r²SCAN+rVV10": -0.46, "HSE06-D3(BJ)": -0.44, "rev-vdW-DF2": -0.27, "RPBE": 1.22, "ωB97M-V on a cluster": -0.38}], "agreement": {"margin": 0.03, "all methods but RPBE and ωB97M-V on a cluster and CCSD(T) on a cluster": {"on_each_member's_sign": {"agree": 5, "disagree": 0}, "on_each_pair's_order": {"agree": 9, "disagree": 1}}, "all methods": {"on_each_member's_sign": {"agree": 1, "disagree": 4}, "on_each_pair's_order": {"agree": 9, "disagree": 1}}, "HSE06-D3(BJ) against r²SCAN+rVV10": {"on_each_member's_sign": {"agree": 5, "disagree": 0}, "on_each_pair's_order": {"agree": 9, "disagree": 0, "too_close_to_tell": 1}, "mean_difference": 0.04, "mean_absolute_difference_as_percent_of_the_mean_size": 8.3, "mean_absolute_difference_in_changes_between_members_as_percent_of_their_mean_size": 8.0}, "rev-vdW-DF2 against r²SCAN+rVV10": {"on_each_member's_sign": {"agree": 5, "disagree": 0}, "on_each_pair's_order": {"agree": 9, "disagree": 0, "too_close_to_tell": 1}, "mean_difference": 0.136, "mean_absolute_difference_as_percent_of_the_mean_size": 28.1, "mean_absolute_difference_in_changes_between_members_as_percent_of_their_mean_size": 13.6}, "RPBE against r²SCAN+rVV10": {"on_each_member's_sign": {"agree": 1, "disagree": 4}, "on_each_pair's_order": {"agree": 9, "disagree": 0, "too_close_to_tell": 1}, "mean_difference": 1.63, "mean_absolute_difference_as_percent_of_the_mean_size": 337.6, "mean_absolute_difference_in_changes_between_members_as_percent_of_their_mean_size": 13.3}, "ωB97M-V on a cluster against r²SCAN+rVV10": {"on_each_member's_sign": {"agree": 5, "disagree": 0}, "on_each_pair's_order": {"agree": 9, "disagree": 0, "too_close_to_tell": 1}, "mean_difference": 0.118, "mean_absolute_difference_as_percent_of_the_mean_size": 24.4, "mean_absolute_difference_in_changes_between_members_as_percent_of_their_mean_size": 10.0}}}, {"quantity": "the adsorption energy, in eV", "methods_and_checks": ["Plane-wave PAW DFT on slabs in VASP 6.6.1, with no zero-point terms. A learned potential proposed the structures, r²SCAN+rVV10 converged them, and any other method is a single point on those. This sort of step missed our check against measurements. Against 4 measured apparent activation energies, of silanes with silica's OH and of water with Al–CH₃, with zero-point terms added, r²SCAN+rVV10 was off by 0.27 eV on average (31% of their mean size), and too low in 2. On the same structures the error was 0.26 eV (30%) in HSE06-D3(BJ), 0.28 eV (33%) in rev-vdW-DF2, 0.48 eV (56%) in RPBE. Of 5 differences over 0.3 eV between those cases, r²SCAN+rVV10 had the right sign in 3, and was off by 0.45 eV (55%) on average. One reference was measured in supercritical CO₂, and one is our slope through two measured rates. No barrier of a metal precursor, or on a nitride, was checked. As a rough test of energies, one molecule's ligand exchanges in r²SCAN+rVV10 released this share of a whole cycle's measured heat, which includes the film's condensation: 72% for Al₂O₃. These checks, and any counts of repeated searches, are from calculations in our DFT code, another code. On our DFT code's structures for 81 cases, VASP's barriers and energies differed from that code's by a mean 0.016 eV in r²SCAN+rVV10 (1.4% of their mean size), by 0.009 eV or less in HSE06-D3(BJ) and RPBE (under 1%), and by 0.031 eV in rev-vdW-DF2 (3%). In the 38 quickest of 64 cases that were repeated whole, r²SCAN+rVV10's values differed by a median 0.013 eV (1%). But three of those searches ended with another path or site, and had values up to fourfold, or 1.5 eV, apart. RPBE has no dispersion term, so can put a state that dispersion binds, as it does a large adsorbed molecule, far too high. The methods' agreement is therefore also counted without it. A value “on a cluster” is a hybrid's on the slab, corrected to the named method on a cluster that is cut from it, and so isn't independent of that hybrid's."], "members": [{"member": "Ge", "r²SCAN+rVV10": -0.9, "HSE06-D3(BJ)": -0.78, "rev-vdW-DF2": -0.7, "RPBE": 0.68, "ωB97M-V on a cluster": -0.82}, {"member": "Si", "note": "Its own record lists a doubt.", "r²SCAN+rVV10": -0.7, "CCSD(T) on a cluster": -0.7, "HSE06-D3(BJ)": -0.72, "rev-vdW-DF2": -0.62, "RPBE": 0.25, "ωB97M-V on a cluster": -0.71}, {"member": "Sn (monomer)", "r²SCAN+rVV10": -1.7, "HSE06-D3(BJ)": -1.62, "rev-vdW-DF2": -1.43, "RPBE": 0.08, "ωB97M-V on a cluster": -1.65}, {"member": "Ti (monomer)", "r²SCAN+rVV10": -0.98, "HSE06-D3(BJ)": -0.93, "rev-vdW-DF2": -0.74, "RPBE": 0.75, "ωB97M-V on a cluster": -0.97}, {"member": "Zr (monomer)", "note": "Its own record lists a doubt. Its largest rise ends at a product far above its lowest.", "r²SCAN+rVV10": -1.19, "HSE06-D3(BJ)": -1.2, "rev-vdW-DF2": -0.99, "RPBE": 0.16, "ωB97M-V on a cluster": -1.23}], "agreement": {"margin": 0.03, "all methods but RPBE and ωB97M-V on a cluster and CCSD(T) on a cluster": {"on_each_member's_sign": {"agree": 5, "disagree": 0}, "on_each_pair's_order": {"agree": 10, "disagree": 0}}, "all methods": {"on_each_member's_sign": {"agree": 0, "disagree": 5}, "on_each_pair's_order": {"agree": 7, "disagree": 3}}, "HSE06-D3(BJ) against r²SCAN+rVV10": {"on_each_member's_sign": {"agree": 5, "disagree": 0}, "on_each_pair's_order": {"agree": 10, "disagree": 0}, "mean_difference": 0.044, "mean_absolute_difference_as_percent_of_the_mean_size": 5.1, "mean_absolute_difference_in_changes_between_members_as_percent_of_their_mean_size": 16.2}, "rev-vdW-DF2 against r²SCAN+rVV10": {"on_each_member's_sign": {"agree": 5, "disagree": 0}, "on_each_pair's_order": {"agree": 10, "disagree": 0}, "mean_difference": 0.198, "mean_absolute_difference_as_percent_of_the_mean_size": 18.1, "mean_absolute_difference_in_changes_between_members_as_percent_of_their_mean_size": 18.3}, "RPBE against r²SCAN+rVV10": {"on_each_member's_sign": {"agree": 0, "disagree": 5}, "on_each_pair's_order": {"agree": 7, "disagree": 3}, "mean_difference": 1.48, "mean_absolute_difference_as_percent_of_the_mean_size": 135.1, "mean_absolute_difference_in_changes_between_members_as_percent_of_their_mean_size": 89.1}, "ωB97M-V on a cluster against r²SCAN+rVV10": {"on_each_member's_sign": {"agree": 5, "disagree": 0}, "on_each_pair's_order": {"agree": 10, "disagree": 0}, "mean_difference": 0.018, "mean_absolute_difference_as_percent_of_the_mean_size": 3.5, "mean_absolute_difference_in_changes_between_members_as_percent_of_their_mean_size": 13.1}}}, {"quantity": "the reaction energy, in eV", "methods_and_checks": ["Plane-wave PAW DFT on slabs in VASP 6.6.1, with no zero-point terms. A learned potential proposed the structures, r²SCAN+rVV10 converged them, and any other method is a single point on those. This sort of step missed our check against measurements. Against 4 measured apparent activation energies, of silanes with silica's OH and of water with Al–CH₃, with zero-point terms added, r²SCAN+rVV10 was off by 0.27 eV on average (31% of their mean size), and too low in 2. On the same structures the error was 0.26 eV (30%) in HSE06-D3(BJ), 0.28 eV (33%) in rev-vdW-DF2, 0.48 eV (56%) in RPBE. Of 5 differences over 0.3 eV between those cases, r²SCAN+rVV10 had the right sign in 3, and was off by 0.45 eV (55%) on average. One reference was measured in supercritical CO₂, and one is our slope through two measured rates. No barrier of a metal precursor, or on a nitride, was checked. As a rough test of energies, one molecule's ligand exchanges in r²SCAN+rVV10 released this share of a whole cycle's measured heat, which includes the film's condensation: 72% for Al₂O₃. These checks, and any counts of repeated searches, are from calculations in our DFT code, another code. On our DFT code's structures for 81 cases, VASP's barriers and energies differed from that code's by a mean 0.016 eV in r²SCAN+rVV10 (1.4% of their mean size), by 0.009 eV or less in HSE06-D3(BJ) and RPBE (under 1%), and by 0.031 eV in rev-vdW-DF2 (3%). In the 38 quickest of 64 cases that were repeated whole, r²SCAN+rVV10's values differed by a median 0.013 eV (1%). But three of those searches ended with another path or site, and had values up to fourfold, or 1.5 eV, apart. RPBE has no dispersion term, so can put a state that dispersion binds, as it does a large adsorbed molecule, far too high. The methods' agreement is therefore also counted without it. A value “on a cluster” is a hybrid's on the slab, corrected to the named method on a cluster that is cut from it, and so isn't independent of that hybrid's."], "members": [{"member": "Ge", "r²SCAN+rVV10": -0.48, "HSE06-D3(BJ)": -0.61, "rev-vdW-DF2": -0.4, "RPBE": 0.35}, {"member": "Si", "note": "Its own record lists a doubt.", "r²SCAN+rVV10": -0.14, "HSE06-D3(BJ)": -0.27, "rev-vdW-DF2": -0.1, "RPBE": 0.66}, {"member": "Sn (monomer)", "note": "In rev-vdW-DF2 and RPBE another of its products lies lower.", "r²SCAN+rVV10": -0.72, "HSE06-D3(BJ)": -0.74, "rev-vdW-DF2": -0.45, "RPBE": 0.88}, {"member": "Ti (monomer)", "r²SCAN+rVV10": 0.09, "HSE06-D3(BJ)": -0.12, "rev-vdW-DF2": 0.17, "RPBE": 0.91, "ωB97M-V on a cluster": -0.09}, {"member": "Zr (monomer)", "note": "Its own record lists a doubt. In RPBE another of its products lies lower. Its largest rise ends at a product far above its lowest.", "r²SCAN+rVV10": -0.45, "HSE06-D3(BJ)": -0.5, "rev-vdW-DF2": -0.2, "RPBE": 1.15}], "agreement": {"margin": 0.03, "all methods but RPBE and ωB97M-V on a cluster": {"on_each_member's_sign": {"agree": 4, "disagree": 1}, "on_each_pair's_order": {"agree": 9, "disagree": 0, "too_close_to_tell": 1}}, "all methods": {"on_each_member's_sign": {"agree": 0, "disagree": 5}, "on_each_pair's_order": {"agree": 4, "disagree": 4, "too_close_to_tell": 2}}, "HSE06-D3(BJ) against r²SCAN+rVV10": {"on_each_member's_sign": {"agree": 4, "disagree": 1}, "on_each_pair's_order": {"agree": 9, "disagree": 0, "too_close_to_tell": 1}, "mean_difference": -0.108, "mean_absolute_difference_as_percent_of_the_mean_size": 28.7, "mean_absolute_difference_in_changes_between_members_as_percent_of_their_mean_size": 23.5}, "rev-vdW-DF2 against r²SCAN+rVV10": {"on_each_member's_sign": {"agree": 5, "disagree": 0}, "on_each_pair's_order": {"agree": 9, "disagree": 0, "too_close_to_tell": 1}, "mean_difference": 0.144, "mean_absolute_difference_as_percent_of_the_mean_size": 38.3, "mean_absolute_difference_in_changes_between_members_as_percent_of_their_mean_size": 32.1}, "RPBE against r²SCAN+rVV10": {"on_each_member's_sign": {"agree": 1, "disagree": 4}, "on_each_pair's_order": {"agree": 4, "disagree": 4, "too_close_to_tell": 2}, "mean_difference": 1.13, "mean_absolute_difference_as_percent_of_the_mean_size": 300.5, "mean_absolute_difference_in_changes_between_members_as_percent_of_their_mean_size": 121.4}}}]}